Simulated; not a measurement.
{"formula": "RaMn2F6", "space_group": "P-31m", "property": "Bader charges", "method": {"name": "r²SCAN+U (U = 1.7 eV on Mn), with Bader's analysis of the density", "program": "our DFT code", "known_error": "In our tests on over 100 crystals, our DFT code's and VASP's mean charges of an element differed by 0.01 e in the median, and by about 0.3 e at most, in perchlorates, where our DFT code's match a calculation with all the electrons."}, "notes": ["A Bader charge is not an oxidation state: in a salt it's usually smaller, and in an alloy it also counts how the atoms share the space.", "Our own script averages the atoms' charges, and gives any maximum of the density on a bond between two like atoms of a non-metal or metalloid to those atoms.", "The values leave out spin–orbit coupling.", "The remaining notes are on the crystal's structure and ground state.", "Nearly all the compounds of Ra from which the hull is built are copies of like elements' compounds, so a missing competing phase is likelier than usual.", "In our tests on five chlorides and bromides, the gap in r²SCAN with a U was up to 1.5 eV too narrow. We have tested no fluoride, whose gap may be several eV too narrow.", "r²SCAN+U can choose the wrong magnetic order, or give one to a crystal that really has none."], "caution": "The crystal's structure or ground state is in some doubt; see the notes after the results.", "values": {"mean_charges_e": {"Ra": 1.8, "Mn": 1.64, "F": -0.85}, "mean_basin_volumes_Å3": {"Ra": 30.9, "Mn": 10.0, "F": 17.0}}, "structure": {"cell": {"a": 5.629, "c": 5.697}, "sites": [["Ra", "1a", 0, 0, 0], ["Mn", "2d", "1/3", "2/3", 0.5], ["F", "6k", 0.3783, 0, 0.2933]], "relaxed_in": "r²SCAN+U (U = 1.7 eV on Mn)", "starting_structure": "a guess, made by putting other elements into another crystal's structure, with its cell estimated from like compounds, by learned potentials and a fit to DFT's volumes"}, "ground_state": {"method": "r²SCAN+U", "program": "our DFT code", "energy_above_hull_meV_per_atom": 29, "magnetic_order": "ferromagnetic", "kind_of_order_is_decided_in_this_method": false}, "notes_on_the_results": {"notes": ["The basins leave out 2% of the cell, where the density is under 0.001 electrons per bohr³.", "The remaining notes are on the crystal's structure and ground state.", "The magnetic order is undecided, since the lowest states are too close to rank with confidence.", "The gap depends on the order: in r²SCAN+U and on the same k-points, another state, with opposed spins and no net moment, has a gap that is 0.24 eV wider."]}, "run_times": {"this_property": ["Our DFT code, r²SCAN+U single point with Bader charges (9 atoms, 384 k-points, spin-polarised): 94 s on 4 vCPUs (Intel Xeon)."]}}